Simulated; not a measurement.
{"formula": "Y4CS", "space_group": "P2/m", "property": "magnetic ground state among collinear orders", "method": {"name": "r²SCAN", "program": "dft", "known_error": "On metals with no moment on V to Ni or in an f shell in our tests, it told rightly whether a magnet has a net moment or is an antiferromagnet in 4 of 7, gave moments to 7 of 18 that have no magnetic order, and made weak magnets' moments several times too large. Its competing phases and elements may have used any of our builds. Put on one zero, their energies agreed within 0.13 meV per atom in nine of ten, but about one magnetic run in fifty ended in another state."}, "notes": ["The moments are spins alone, and a site's is that within a sphere whose radius is about 0.4 of its atom's shortest bond.", "A label such as Y1 counts that element's sites, in the structure's order."], "caution": "Some of these results are doubtful; see the notes after them.", "values": {"magnetic_order": "antiferromagnetic", "kind_of_order_is_decided_in_this_method": true, "net_moment_μB_per_formula_unit": 0.0, "site_moments_μB": {"Y1": [0.08, -0.08], "Y2": [0.09, -0.09], "C": [0.07, -0.07]}, "list_of_orders": [{"order": "the ground state's order", "energy_meV_per_magnetic_atom": -12.6}, {"order": "parallel spins", "energy_meV_per_magnetic_atom": -1.7}, {"order": "no moments", "energy_meV_per_magnetic_atom": 0}]}, "structure": {"cell": {"a": 6.391, "b": 3.728, "c": 6.555, "beta": 107.61}, "sites": [["Y", "2m", 0.2398, 0, 0.7692], ["Y", "2n", 0.232, 0.5, 0.2107], ["C", "1a", 0, 0, 0], ["S", "1f", 0, 0.5, 0.5]], "relaxed_in": "r²SCAN", "starting_structure": "a calculated one from the Alexandria database"}, "ground_state": {"method": "r²SCAN", "program": "dft", "energy_above_hull_meV_per_atom": 58}, "notes_on_the_results": {"notes": ["By their coarse meshes of k-points, the list's energies can be several meV off.", "Spins are parallel out to 3.73 Å, and opposed in all of the Y1–Y1 pairs at 3.76 Å and in all of the Y1–Y2 pairs at 3.82 Å. The pairs that S bridges at over 140° are Y–S–Y at 5.40 Å (180°) and 5.48 Å (180°), all opposed. Only some starts reach its moments, and DFT often gives such a metal moments that the real one lacks, so this one's may not be real.", "This is the lowest state found from eight collinear starts. The list's distances and energies, per Y, are from rougher runs with fewer k-points, on the structure relaxed from parallel spins. With the two compared states relaxed and with the full k-points, this state lies 14.7 meV per Y below the state without moments. The list leaves out further states, from −6.4 up."]}}